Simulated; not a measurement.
{"material": "amorphous SiO₂/largely crystalline HfO₂ with an oxide layer of 75% Pb and 25% Ta", "family": "dipole layers between amorphous silica and largely crystalline hafnia", "design": {"dopant": "Pb", "codopant": "Ta", "share": 25}, "added_cations_1e14_per_cm2": {"Pb": 5.44, "Ta": 1.81}, "method": "Learned potentials made this structure. NEP89 quenched the two films, and PET-MAD relaxed them, and then, with every mass set to 25 u, melted the middle of the stack at 5000 K, held it at 3200 K for 4.5 ps, cooled it to 1400 K in 9 ps and then to 100 K, and relaxed it. r²SCAN at 500 eV (PAW, Γ point, dipole correction) then relaxed it for up to 12 steps, towards 0.12 eV/Å. Atoms tagged 0 stayed where the potentials put them, and those tagged 2 moved as one body. The undoped stacks' and crystalline oxides' values were calculated beforehand in the DFT code, with the same PAW files. A threshold shift is the vacuum step of a blank, which is the same stack with a layer of HfO₂, less this stack's.", "check_against_measurements": "This method missed its check: for six elements, differences between mean shifts were 0.32 V off, where 0.25 was allowed and predicting no change gives 0.44. That supports a large change's direction, and not its size. The other quantities are unchecked. No measured shift was compared for Pb.", "limits": "There is no silicon channel, gate metal or fixed charge, and the layer was put at the interface by hand. The potentials have no explicit long-range electrostatics. PET-MAD's energies favour large dipoles more than r²SCAN's do, so it probably exaggerates differences between layers. The slab's free faces can set its gap. The melt's height is fixed by an assumed volume for each oxide, which the added thickness mostly repeats.", "note": "This is one small glass. Its step scatters from glass to glass by 0.6 to 1.2 V, depending on the layer, so only the mean of many is a prediction. A state's shares are as the DFT code divides it among the atoms, and another division would give other shares.", "zero_of_the_shifts": "The blank only adds HfO₂ to HfO₂, which should shift nothing, yet its vacuum step lies 0.26 ± 0.05 V from that of the stack with no layer, for an unknown cause. So the zero of these shifts is unsure by about that much, and those from the blank were mostly more negative than the measured ones.", "threshold_shift_of_all_cells_V": {"mean": -0.718, "standard_error": 0.073, "cells": 128, "mean_from_the_stack_with_no_layer": -0.453}, "r2SCAN": {"vacuum_step_hafnia_less_silica_eV": -0.984, "slab_gap_eV": 3.096, "highest_filled_state_shares": {"O": 0.78, "Si": 0.01, "Hf": 0.03, "Ta": 0.01, "Pb": 0.18}, "lowest_empty_state_shares": {"O": 0.3, "Si": 0.0, "Hf": 0.02, "Ta": 0.02, "Pb": 0.66}, "threshold_shift_V": -0.66, "largest_force_left_eV_per_angstrom": 0.08, "dopants": {"Pb": {"effective_coordination_number": 3.47, "oxygen_bond_angstrom": 2.331, "share_of_its_oxygens_on_Si": 0.21, "share_of_its_oxygens_on_Hf": 0.74}, "Ta": {"effective_coordination_number": 5.43, "oxygen_bond_angstrom": 1.981, "share_of_its_oxygens_on_Si": 0.0, "share_of_its_oxygens_on_Hf": 0.83}}, "Si_O_Si_bridges": 45, "oxygens_on_one_Si": 6, "O_O_bonds": 0}, "structure_from_the_learned_potentials": {"cell_angstrom": [10.5, 10.5, 30.0], "elements": "O Si Si O O Si Si O O Si O O Si O O O O O Si O O O O O O O O O Si O O Si O O O Si Si O O O Si O O O Si O O Si O O Si Si Si O Si O O O O Si O O Si Si Si O Si Si O O O O O O Hf O Hf Hf O O O O Hf Hf O Hf O O O O O O Hf Hf O O Hf Hf O O Hf O O Hf Hf O O O O Hf Hf O O Hf O O Hf O O O O O Hf O O Hf O Hf O Hf O O O O Hf O O O Hf O O O O Hf Ta Pb O Ta O Pb Pb O O Pb O O Pb O Pb O O O O", "tags": "0111010000010110100011110101010100000000111101111010001110010101110110011122112221212211122212112211221222211112112111221212121112222212112211211111111111111111111", "positions_angstrom": [[0.079, 10.281, 7.849], [7.405, 2.809, 11.887], [7.018, 5.638, 11.05], [1.157, 3.618, 10.002], [1.404, 2.57, 7.645], [6.586, 3.289, 9.262], [5.028, 10.358, 7.214], [2.867, 2.865, 5.535], [10.083, 4.404, 7.869], [9.795, 4.608, 6.258], [2.537, 8.238, 8.618], [7.633, 2.551, 10.283], [1.362, 2.436, 6.024], [9.049, 9.238, 11.838], [4.493, 0.453, 11.115], [9.0, 10.304, 5.69], [7.912, 6.996, 10.828], [5.268, 10.115, 8.793], [1.043, 3.939, 8.445], [8.203, 4.44, 5.906], [8.634, 9.11, 9.302], [5.634, 6.18, 11.695], [0.72, 2.558, 12.385], [0.795, 9.114, 10.284], [4.459, 1.349, 6.91], [0.471, 0.004, 12.689], [0.972, 0.906, 5.634], [4.516, 8.242, 10.403], [0.024, 10.211, 6.212], [1.682, 4.873, 12.261], [4.045, 9.175, 6.68], [4.63, 2.086, 11.138], [6.815, 3.069, 7.689], [0.403, 8.743, 5.69], [2.076, 5.134, 8.05], [9.358, 0.05, 8.902], [3.682, 5.298, 8.272], [0.218, 3.483, 5.497], [10.279, 6.094, 5.808], [7.656, 1.917, 5.571], [4.296, 6.752, 10.982], [0.721, 7.146, 13.182], [7.647, 4.476, 12.045], [3.228, 2.782, 11.507], [0.621, 7.326, 6.431], [3.904, 5.628, 9.856], [5.81, 2.505, 12.206], [5.188, 9.702, 10.339], [6.648, 9.443, 10.999], [2.228, 7.192, 6.22], [0.498, 7.71, 14.751], [4.264, 2.882, 6.381], [7.805, 0.562, 6.435], [8.265, 0.832, 7.98], [10.445, 10.041, 11.29], [5.151, 2.647, 9.704], [6.714, 4.888, 9.629], [6.435, 10.212, 6.431], [4.238, 3.925, 7.639], [1.602, 6.468, 12.008], [4.31, 6.599, 7.519], [1.085, 6.67, 10.458], [3.308, 7.849, 7.229], [1.718, 3.41, 11.513], [1.117, 7.846, 9.316], [9.881, 0.712, 10.269], [7.058, 3.302, 6.118], [8.01, 8.624, 10.722], [3.142, 6.963, 12.084], [5.545, 3.432, 5.502], [0.199, 7.421, 8.015], [8.356, 1.974, 12.863], [9.551, 3.571, 17.481], [1.492, 3.381, 16.027], [4.248, 3.788, 22.977], [0.366, 3.791, 24.452], [7.786, 9.088, 20.457], [10.377, 4.004, 19.248], [5.664, 5.543, 22.494], [3.134, 5.538, 22.689], [2.808, 0.287, 24.5], [9.936, 8.935, 14.719], [6.912, 2.037, 24.078], [2.704, 5.511, 20.416], [8.385, 5.538, 22.69], [6.913, 9.036, 24.078], [3.805, 5.183, 18.764], [3.93, 0.28, 20.886], [3.995, 3.769, 20.846], [8.057, 7.286, 24.501], [5.617, 3.791, 24.45], [5.661, 2.041, 22.492], [0.215, 2.107, 16.743], [1.663, 9.036, 24.079], [9.109, 0.447, 20.693], [6.416, 2.085, 19.022], [1.662, 5.537, 24.08], [4.249, 7.288, 22.979], [10.474, 6.445, 15.693], [9.087, 5.772, 18.935], [1.662, 2.037, 24.078], [0.367, 0.291, 24.451], [6.491, 5.234, 18.736], [9.5, 3.788, 22.978], [9.499, 7.29, 22.978], [0.366, 7.292, 24.454], [0.412, 2.042, 22.494], [5.229, 3.523, 17.127], [1.239, 8.774, 18.84], [9.279, 0.125, 13.886], [7.641, 5.583, 20.438], [3.135, 9.037, 22.69], [8.971, 0.571, 17.598], [0.015, 7.27, 19.466], [8.058, 0.287, 24.5], [5.737, 0.376, 17.0], [0.04, 10.494, 19.0], [6.571, 0.25, 20.796], [2.807, 7.285, 24.502], [3.134, 2.04, 22.688], [3.796, 2.033, 18.937], [8.384, 9.038, 22.69], [5.186, 0.391, 19.185], [2.808, 3.787, 24.503], [3.973, 7.285, 20.732], [9.498, 0.289, 22.976], [7.611, 0.073, 15.109], [7.47, 2.034, 20.75], [9.151, 7.266, 20.97], [4.248, 0.289, 22.977], [5.616, 0.292, 24.45], [0.414, 5.542, 22.495], [8.385, 2.039, 22.688], [5.616, 7.291, 24.453], [2.675, 8.994, 20.374], [0.413, 9.041, 22.494], [3.806, 9.386, 18.713], [0.657, 2.115, 18.952], [6.913, 5.537, 24.079], [5.663, 9.041, 22.495], [6.725, 7.355, 20.335], [1.505, 3.844, 20.581], [8.058, 3.787, 24.502], [2.456, 2.034, 20.424], [5.218, 3.78, 19.005], [5.255, 7.306, 18.581], [1.526, 7.218, 20.778], [7.549, 9.974, 16.922], [6.681, 9.472, 18.736], [5.536, 2.043, 15.571], [8.404, 5.91, 16.585], [10.032, 1.58, 14.949], [7.73, 8.162, 16.654], [2.141, 5.427, 16.526], [1.486, 0.223, 20.464], [1.151, 5.619, 18.757], [10.028, 3.596, 13.782], [1.075, 0.315, 17.202], [2.827, 9.825, 16.388], [6.577, 3.852, 20.711], [1.932, 8.094, 15.402], [9.082, 3.698, 20.762], [9.243, 8.866, 19.045]]}, "structure_after_r2SCAN": {"cell_angstrom": [10.5, 10.5, 30.0], "elements": "O Si Si O O Si Si O O Si O O Si O O O O O Si O O O O O O O O O Si O O Si O O O Si Si O O O Si O O O Si O O Si O O Si Si Si O Si O O O O Si O O Si Si Si O Si Si O O O O O O Hf O Hf Hf O O O O Hf Hf O Hf O O O O O O Hf Hf O O Hf Hf O O Hf O O Hf Hf O O O O Hf Hf O O Hf O O Hf O O O O O Hf O O Hf O Hf O Hf O O O O Hf O O O Hf O O O O Hf Ta Pb O Ta O Pb Pb O O Pb O O Pb O Pb O O O O", "tags": "0111010000010110100011110101010100000000111101111010001110010101110110011122112221212211122212112211221222211112112111221212121112222212112211211111111111111111111", "positions_angstrom": [[0.079, 10.281, 7.849], [7.436, 2.78, 11.867], [7.046, 5.616, 11.038], [1.156, 3.605, 9.993], [1.404, 2.57, 7.645], [6.6, 3.272, 9.259], [5.028, 10.358, 7.214], [2.867, 2.865, 5.535], [10.083, 4.404, 7.869], [9.795, 4.608, 6.258], [2.537, 8.238, 8.618], [7.659, 2.533, 10.259], [1.362, 2.436, 6.024], [9.07, 9.215, 11.82], [4.509, 0.42, 11.12], [9.0, 10.304, 5.69], [7.944, 6.971, 10.809], [5.268, 10.115, 8.793], [1.043, 3.939, 8.445], [8.203, 4.44, 5.906], [8.637, 9.106, 9.289], [5.665, 6.167, 11.688], [0.75, 2.492, 12.347], [0.798, 9.088, 10.256], [4.459, 1.349, 6.91], [0.548, -0.064, 12.654], [0.972, 0.906, 5.634], [4.511, 8.222, 10.404], [0.024, 10.211, 6.212], [1.713, 4.821, 12.239], [4.045, 9.175, 6.68], [4.654, 2.053, 11.115], [6.815, 3.069, 7.689], [0.403, 8.743, 5.69], [2.076, 5.134, 8.05], [9.358, 0.05, 8.902], [3.682, 5.298, 8.272], [0.218, 3.483, 5.497], [10.279, 6.094, 5.808], [7.656, 1.917, 5.571], [4.318, 6.728, 10.984], [0.722, 7.078, 13.151], [7.671, 4.449, 12.021], [3.25, 2.75, 11.458], [0.621, 7.326, 6.431], [3.92, 5.61, 9.854], [5.835, 2.482, 12.173], [5.198, 9.674, 10.331], [6.658, 9.4, 10.982], [2.228, 7.192, 6.22], [0.556, 7.62, 14.739], [4.264, 2.882, 6.381], [7.805, 0.562, 6.435], [8.265, 0.832, 7.98], [10.474, 10.016, 11.267], [5.173, 2.605, 9.679], [6.723, 4.871, 9.62], [6.435, 10.212, 6.431], [4.238, 3.925, 7.639], [1.627, 6.415, 11.997], [4.31, 6.599, 7.519], [1.121, 6.641, 10.446], [3.308, 7.849, 7.229], [1.739, 3.365, 11.489], [1.127, 7.819, 9.311], [9.893, 0.695, 10.269], [7.058, 3.302, 6.118], [8.028, 8.599, 10.706], [3.168, 6.908, 12.096], [5.545, 3.432, 5.502], [0.199, 7.421, 8.015], [8.377, 1.932, 12.831], [9.677, 3.469, 17.32], [1.6, 3.313, 15.823], [4.399, 3.691, 22.784], [0.518, 3.693, 24.259], [7.914, 8.984, 20.295], [10.513, 3.912, 19.081], [5.815, 5.446, 22.301], [3.285, 5.44, 22.496], [2.959, 0.189, 24.307], [10.035, 8.88, 14.717], [7.063, 1.94, 23.885], [2.83, 5.422, 20.231], [8.536, 5.441, 22.496], [7.064, 8.939, 23.885], [3.935, 5.092, 18.584], [4.058, 0.185, 20.703], [4.142, 3.667, 20.65], [8.208, 7.189, 24.308], [5.768, 3.694, 24.256], [5.812, 1.943, 22.299], [0.379, 2.031, 16.6], [1.814, 8.938, 23.886], [9.243, 0.348, 20.513], [6.533, 1.99, 18.855], [1.814, 5.439, 23.887], [4.401, 7.191, 22.786], [10.542, 6.36, 15.672], [9.208, 5.667, 18.754], [1.814, 1.94, 23.884], [0.518, 0.193, 24.258], [6.626, 5.134, 18.555], [9.651, 3.69, 22.784], [9.65, 7.192, 22.785], [0.517, 7.195, 24.261], [0.563, 1.944, 22.301], [5.342, 3.415, 16.965], [1.359, 8.686, 18.656], [9.341, 0.033, 13.848], [7.773, 5.479, 20.268], [3.286, 8.94, 22.496], [9.08, 0.434, 17.422], [0.141, 7.171, 19.255], [8.209, 0.189, 24.307], [5.864, 0.251, 16.867], [0.162, 10.39, 18.82], [6.702, 0.152, 20.619], [2.959, 7.187, 24.309], [3.285, 1.942, 22.495], [3.902, 1.925, 18.752], [8.536, 8.941, 22.496], [5.305, 0.303, 19.01], [2.96, 3.69, 24.31], [4.099, 7.192, 20.55], [9.65, 0.191, 22.783], [7.657, -0.092, 14.977], [7.596, 1.932, 20.578], [9.299, 7.16, 20.777], [4.399, 0.191, 22.784], [5.767, 0.195, 24.257], [0.565, 5.445, 22.302], [8.536, 1.942, 22.495], [5.767, 7.194, 24.26], [2.79, 8.894, 20.195], [0.564, 8.944, 22.3], [3.924, 9.287, 18.534], [0.777, 2.018, 18.79], [7.064, 5.439, 23.886], [5.814, 8.944, 22.302], [6.86, 7.25, 20.16], [1.642, 3.751, 20.402], [8.21, 3.689, 24.309], [2.578, 1.928, 20.245], [5.349, 3.687, 18.842], [5.406, 7.223, 18.372], [1.638, 7.119, 20.578], [7.664, 9.8, 16.799], [6.784, 9.35, 18.586], [5.687, 1.925, 15.449], [8.453, 5.708, 16.469], [10.066, 1.524, 14.866], [7.789, 7.982, 16.535], [2.304, 5.352, 16.36], [1.61, 0.121, 20.283], [1.287, 5.517, 18.569], [10.082, 3.549, 13.755], [1.222, 0.237, 17.036], [2.976, 9.708, 16.255], [6.704, 3.754, 20.539], [2.024, 7.957, 15.33], [9.212, 3.608, 20.581], [9.352, 8.765, 18.864]]}, "run_times": ["melt and quench of 2 cells with the learned potential PET-MAD, 64 runs (163 atoms): 2,686 to 6,185 s each on 4 vCPUs (AMD EPYC).", "r²SCAN relaxation, 128 runs (163 atoms): 104 to 767 s each on 16 vCPUs (AMD EPYC, Intel Xeon).", "HSE06 single point, 4 runs (163 atoms): 394 to 766 s each on 16 vCPUs (AMD EPYC, Intel Xeon)."]}